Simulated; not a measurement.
{"formula": "Sr3Ru4Ga4", "space_group": "I-43m", "property": "electric field gradients and quadrupole couplings", "method": {"name": "r²SCAN", "program": "dft", "known_error": "In our tests on 74 crystals, 83 quadrupole couplings of various elements lay typically 10% from the measured ones, and within 25% four times in five, though small ones can be far off."}, "notes": ["The gradients are for atoms at rest. Vzz is the tensor's principal value of largest size. A coupling is the size of eQVzz/h, for the isotope's tabulated quadrupole moment Q (Stone, IAEA, INDC(NDS)-0833, 2021)."], "caution": "Some of these results are doubtful; see the notes after them.", "structure": {"cell": {"a": 7.773}, "sites": [["Sr", "6b", 0, 0.5, 0.5], ["Ru", "8c", 0.12, 0.12, 0.12], ["Ga", "8c", 0.3044, 0.3044, 0.3044]], "relaxed_in": "r²SCAN", "starting_structure": "a calculated one from the Open Quantum Materials Database"}, "values": {"sites": {"Sr": {"Vzz_1e21_V_per_m2": -10.9, "asymmetry": 0.0, "isotope": "87Sr", "quadrupole_coupling_size_MHz": 80.6, "highest_NQR_line_MHz": 13.4}, "Ru": {"Vzz_1e21_V_per_m2": -6.53, "asymmetry": 0.0, "isotope": "101Ru", "quadrupole_coupling_size_MHz": 72.6, "highest_NQR_line_MHz": 21.8}, "Ga": {"Vzz_1e21_V_per_m2": -10.6, "asymmetry": 0.0, "Vzz_axis": "along ⟨111⟩ (towards a neighbouring Ru)", "isotope": "69Ga", "quadrupole_coupling_size_MHz": 43.9, "highest_NQR_line_MHz": 21.9}}}, "ground_state": {"method": "r²SCAN", "program": "dft", "energy_above_hull_meV_per_atom": 6, "magnetic_order": "none"}, "notes_on_the_results": {"notes": ["Among the atoms of Ga, Vzz lies along 4 different directions.", "By Löwdin's projections, Ga's p orbital along the axis of Vzz holds 0.77 electrons, and the two across it 0.69 each on average. These counts move charge from anions to cations, so they compare only between sites with like neighbours, and to about 0.03 electron. In our tests an imbalance of under 0.2 electron followed the gradient poorly.", "At Sr and Ru, a coarser mesh of k-points may change the gradient by up to a quarter, or by 0.04 × 10²¹ V/m² where it is small."]}, "run_times": {"this_property": ["r²SCAN single point with electric field gradients, 2 runs (11 atoms): 19 s (8×8×8 k-mesh) and 29 s (10×10×10 k-mesh) on 4 vCPUs (AMD EPYC).", "r²SCAN single point (11 atoms, 8×8×8 k-mesh): 30 s on 4 vCPUs (AMD EPYC).", "Together these used 5.2 vCPU-minutes."]}}